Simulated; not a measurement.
{"material": "amorphous SiO₂/largely crystalline HfO₂ with an oxide layer of 75% Tb and 25% P", "family": "dipole layers between amorphous silica and largely crystalline hafnia", "design": {"dopant": "Tb", "codopant": "P", "share": 25}, "added_cations_1e14_per_cm2": {"P": 1.81, "Tb": 5.44}, "method": "Learned potentials made this structure. NEP89 quenched the two films, and PET-MAD relaxed them, and then, with every mass set to 25 u, melted the middle of the stack at 5000 K, held it at 3200 K for 4.5 ps, cooled it to 1400 K in 9 ps and then to 100 K, and relaxed it. r²SCAN in our DFT code at 500 eV (PAW, Γ point, dipole correction) then relaxed it for up to 12 steps, towards 0.12 eV/Å. Atoms tagged 0 stayed where the potentials put them, and those tagged 2 moved as one body. The undoped stacks' and crystalline oxides' values were calculated beforehand in our DFT code, with the same PAW files. A threshold shift is the vacuum step of a blank, which is the same stack with a layer of HfO₂, less this stack's. The learned potential is poor for open 4f shells, so it melted Y in place of Tb, and only the DFT relaxation tells the two apart. There Tb is trivalent, with its 4f electrons held in the core, so their levels are left out of the gap. In trials with P alone, no chain of bonds joined the silica to the hafnia in 3 of 16 cells. The shift of such a cell is that of two separate faces with the oxide between them, and not of a bonded gate stack.", "check_against_measurements": "This method missed its check: for six elements, differences between mean shifts were 0.32 V off, where 0.25 was allowed and predicting no change gives 0.44. That supports a large change's direction, and not its size. The other quantities are unchecked. No measured shift was compared for P. No measured shift was compared for Tb.", "limits": "There is no silicon channel, gate metal or fixed charge, and the layer was put at the interface by hand. The potentials have no explicit long-range electrostatics. PET-MAD's energies favour large dipoles more than r²SCAN's do, so it probably exaggerates differences between layers. The slab's free faces can set its gap. The melt's height is fixed by an assumed volume for each oxide, which the added thickness mostly repeats.", "note": "This is one small glass. Its step scatters from glass to glass by 0.6 to 1.2 V, depending on the layer, so only the mean of many is a prediction. A state's shares are as our DFT code divides it among the atoms, and another division would give other shares.", "caution": "Some of these results are doubtful; see the notes after them.", "zero_of_the_shifts": "The blank only adds HfO₂ to HfO₂, which should shift nothing, yet its vacuum step lies 0.26 ± 0.05 V from that of the stack with no layer, for an unknown cause. So the zero of these shifts is unsure by about that much, and those from the blank were mostly more negative than the measured ones.", "threshold_shift_of_all_cells_V": {"mean": -0.314, "standard_error": 0.079, "cells": 126, "mean_from_the_stack_with_no_layer": -0.048}, "r2SCAN": {"vacuum_step_hafnia_less_silica_eV": -0.508, "slab_gap_eV": 4.111, "highest_filled_state_shares": {"Si": 0.0, "O": 0.95, "Hf": 0.05, "Tb": 0.0, "P": 0.0}, "lowest_empty_state_shares": {"Si": 0.1, "O": 0.67, "Hf": 0.02, "Tb": 0.2, "P": 0.0}, "threshold_shift_V": -1.287, "largest_force_left_eV_per_angstrom": 0.063, "dopants": {"P": {"effective_coordination_number": 3.98, "oxygen_bond_angstrom": 1.538, "share_of_its_oxygens_on_Si": 0.0, "share_of_its_oxygens_on_Hf": 0.62}, "Tb": {"effective_coordination_number": 4.71, "oxygen_bond_angstrom": 2.241, "share_of_its_oxygens_on_Si": 0.43, "share_of_its_oxygens_on_Hf": 0.43}}, "Si_O_Si_bridges": 43, "oxygens_on_one_Si": 10, "O_O_bonds": 0}, "structure_from_the_learned_potentials": {"cell_angstrom": [10.5, 10.5, 30.0], "elements": "Si O O Si O O Si O O O O O O O O O O O Si Si O Si O O O O Si Si O O Si O O Si Si O Si O Si Si O O O O Si Si O O O O O O O Si Si O O O Si Si Si O O Si O O O Si O O O Si O O O O Hf O O O O Hf O O O O Hf O O O O O O Hf O Hf O O Hf O O O O Hf Hf Hf Hf Hf O Hf Hf Hf Hf O Hf Hf Hf O Hf O O O O Hf O Hf O O O O O O O O O O Hf O O Hf O Hf O O Tb O Tb P O O O O Tb O O O O Tb O O O O Tb O P Tb", "tags": "0010011010001101100100001001101110110010011110000110110111001001011101011112112111121122221212222122122211212111212211221112211122121222112221121111111111111111111111", "positions_angstrom": [[9.808, 4.388, 6.289], [6.827, 3.411, 8.083], [9.652, 6.371, 12.269], [0.954, 9.727, 6.737], [6.502, 7.398, 5.741], [5.054, 6.879, 10.055], [3.072, 4.542, 9.516], [2.878, 5.903, 8.645], [8.6, 7.327, 10.094], [0.759, 0.532, 5.751], [5.803, 4.938, 6.293], [9.678, 7.114, 7.745], [1.689, 2.408, 17.043], [4.25, 1.082, 11.868], [9.866, 4.404, 7.904], [3.016, 8.313, 9.548], [9.522, 1.203, 12.12], [4.779, 7.23, 7.578], [6.358, 0.833, 6.725], [8.515, 0.07, 11.453], [8.28, 4.0, 5.895], [10.03, 7.358, 6.182], [0.396, 3.266, 5.797], [7.738, 0.859, 7.624], [6.247, 4.589, 10.39], [0.888, 8.255, 6.056], [6.811, 3.658, 6.487], [10.049, 6.901, 10.758], [2.279, 9.915, 11.494], [4.859, 0.7, 7.441], [0.112, 4.161, 9.319], [2.648, 7.369, 12.103], [9.631, 2.8, 17.569], [3.263, 0.778, 7.875], [5.829, 3.464, 9.317], [3.689, 4.912, 11.043], [3.914, 7.117, 8.921], [10.159, 9.804, 7.759], [5.836, 1.661, 11.613], [6.037, 6.415, 6.936], [4.265, 3.652, 8.902], [10.353, 3.69, 12.715], [5.953, 2.062, 10.078], [1.693, 3.75, 9.341], [5.225, 5.648, 11.08], [0.844, 1.93, 6.602], [7.196, 6.24, 8.095], [6.655, 10.052, 5.744], [10.175, 5.834, 5.615], [1.574, 1.913, 11.529], [0.124, 5.591, 10.06], [2.39, 1.992, 7.165], [0.59, 8.104, 10.654], [2.771, 0.887, 11.069], [7.415, 8.677, 6.138], [8.577, 9.121, 12.135], [9.942, 3.03, 10.265], [3.127, 0.965, 9.49], [9.21, 0.554, 8.271], [8.287, 7.394, 8.513], [0.004, 2.424, 11.686], [6.299, 2.237, 5.88], [8.869, 8.301, 5.494], [2.181, 8.375, 10.972], [10.222, 1.77, 7.801], [8.317, 5.084, 13.944], [6.916, 0.458, 11.774], [0.253, 1.687, 17.195], [7.6, 8.695, 7.78], [8.892, 0.225, 9.844], [2.43, 9.941, 7.405], [9.839, 5.077, 13.403], [4.212, 3.141, 19.204], [8.199, 10.447, 18.848], [6.23, 5.351, 20.766], [6.317, 8.989, 24.495], [6.084, 4.236, 18.81], [5.997, 4.744, 16.855], [2.819, 8.992, 24.497], [0.095, 0.577, 16.041], [0.736, 5.221, 18.33], [9.969, 9.262, 18.473], [0.148, 8.381, 16.816], [4.564, 6.586, 22.493], [4.692, 5.622, 14.76], [6.322, 7.82, 19.968], [4.562, 2.588, 24.069], [9.815, 6.55, 24.454], [1.066, 9.311, 22.684], [2.815, 3.737, 24.506], [9.584, 2.547, 20.461], [6.313, 1.295, 24.44], [2.839, 0.657, 20.675], [2.816, 10.426, 22.963], [1.058, 1.34, 22.484], [6.318, 10.426, 22.967], [4.561, 1.336, 22.483], [8.015, 4.994, 18.864], [9.817, 10.43, 22.97], [9.817, 8.994, 24.502], [9.662, 5.362, 20.835], [4.566, 9.309, 22.678], [8.066, 1.339, 22.488], [4.567, 7.842, 24.073], [0.944, 1.364, 20.41], [8.111, 1.216, 20.406], [1.063, 2.588, 24.074], [2.628, 4.558, 18.988], [6.31, 3.737, 24.496], [9.866, 4.079, 19.191], [8.053, 6.466, 20.334], [3.066, 2.862, 15.682], [8.068, 7.842, 24.074], [8.853, 7.83, 19.172], [6.314, 5.177, 22.973], [2.814, 5.178, 22.979], [4.603, 6.767, 20.459], [3.008, 0.833, 14.964], [1.066, 7.844, 24.079], [9.814, 1.298, 24.444], [2.985, 4.681, 16.867], [1.385, 3.208, 19.775], [5.061, 0.238, 18.568], [9.816, 5.18, 22.98], [8.069, 6.588, 22.492], [4.315, 6.202, 16.613], [9.865, 0.03, 20.872], [6.327, 0.092, 20.812], [8.066, 4.062, 22.687], [8.07, 9.311, 22.681], [3.0, 5.473, 20.751], [2.816, 6.549, 24.45], [2.742, 9.497, 17.668], [2.812, 1.295, 24.435], [1.065, 4.064, 22.692], [6.319, 6.546, 24.444], [6.474, 9.425, 18.733], [2.592, 7.035, 18.07], [4.561, 4.059, 22.682], [8.064, 2.591, 24.074], [9.813, 3.739, 24.506], [4.699, 1.357, 20.13], [4.621, 5.716, 18.723], [1.062, 6.591, 22.496], [6.296, 4.22, 14.667], [5.526, 7.923, 16.931], [1.757, 9.71, 15.772], [2.52, 8.442, 18.743], [5.074, 2.533, 15.485], [2.667, 7.218, 15.452], [0.467, 5.651, 14.406], [7.309, 7.556, 15.095], [4.968, 0.841, 14.212], [2.606, 3.738, 14.079], [6.003, 2.588, 12.915], [0.406, 0.693, 18.547], [3.633, 8.442, 19.811], [2.774, 5.855, 13.641], [1.165, 8.637, 19.439], [7.321, 9.472, 16.775], [5.664, 9.389, 14.836], [6.653, 2.49, 19.73], [0.922, 6.368, 16.51], [5.872, 6.131, 12.446], [6.479, 8.585, 15.858], [7.655, 7.311, 12.972]]}, "structure_after_r2SCAN": {"cell_angstrom": [10.5, 10.5, 30.0], "elements": "Si O O Si O O Si O O O O O O O O O O O Si Si O Si O O O O Si Si O O Si O O Si Si O Si O Si Si O O O O Si Si O O O O O O O Si Si O O O Si Si Si O O Si O O O Si O O O Si O O O O Hf O O O O Hf O O O O Hf O O O O O O Hf O Hf O O Hf O O O O Hf Hf Hf Hf Hf O Hf Hf Hf Hf O Hf Hf Hf O Hf O O O O Hf O Hf O O O O O O O O O O Hf O O Hf O Hf O O Tb O Tb P O O O O Tb O O O O Tb O O O O Tb O P Tb", "tags": "0010011010001101100100001001101110110010011110000110110111001001011101011112112111121122221212222122122211212111212211221112211122121222112221121111111111111111111111", "positions_angstrom": [[9.808, 4.388, 6.289], [6.827, 3.411, 8.083], [9.664, 6.416, 12.247], [0.954, 9.727, 6.737], [6.502, 7.398, 5.741], [5.037, 6.874, 10.069], [3.068, 4.539, 9.511], [2.878, 5.903, 8.645], [8.574, 7.328, 10.092], [0.759, 0.532, 5.751], [5.803, 4.938, 6.293], [9.678, 7.114, 7.745], [1.548, 2.464, 16.859], [4.233, 1.054, 11.845], [9.866, 4.404, 7.904], [3.02, 8.341, 9.487], [9.514, 1.216, 12.115], [4.779, 7.23, 7.578], [6.358, 0.833, 6.725], [8.52, 0.078, 11.448], [8.28, 4.0, 5.895], [10.03, 7.358, 6.182], [0.396, 3.266, 5.797], [7.738, 0.859, 7.624], [6.243, 4.584, 10.378], [0.888, 8.255, 6.056], [6.811, 3.658, 6.487], [10.038, 6.921, 10.732], [2.235, 9.916, 11.44], [4.859, 0.7, 7.441], [0.107, 4.166, 9.319], [2.601, 7.344, 11.966], [9.491, 2.863, 17.386], [3.263, 0.778, 7.875], [5.825, 3.451, 9.317], [3.681, 4.894, 11.034], [3.914, 7.117, 8.921], [10.159, 9.804, 7.759], [5.818, 1.628, 11.592], [6.037, 6.415, 6.936], [4.265, 3.652, 8.902], [10.329, 3.712, 12.656], [5.934, 2.042, 10.058], [1.686, 3.757, 9.324], [5.208, 5.625, 11.074], [0.844, 1.93, 6.602], [7.196, 6.24, 8.095], [6.655, 10.052, 5.744], [10.175, 5.834, 5.615], [1.559, 1.913, 11.503], [0.111, 5.595, 10.056], [2.39, 1.992, 7.165], [0.557, 8.134, 10.545], [2.758, 0.886, 11.057], [7.415, 8.677, 6.138], [8.623, 9.136, 12.13], [9.933, 3.02, 10.237], [3.122, 0.974, 9.48], [9.21, 0.554, 8.271], [8.287, 7.394, 8.513], [-0.007, 2.425, 11.662], [6.299, 2.237, 5.88], [8.869, 8.301, 5.494], [2.144, 8.392, 10.882], [10.222, 1.77, 7.801], [8.243, 5.102, 13.808], [6.919, 0.444, 11.738], [0.101, 1.753, 16.98], [7.6, 8.695, 7.78], [8.897, 0.23, 9.838], [2.43, 9.941, 7.405], [9.775, 5.079, 13.337], [4.066, 3.146, 18.961], [8.039, 10.576, 18.655], [6.057, 5.359, 20.568], [6.164, 8.991, 24.3], [5.922, 4.283, 18.644], [5.836, 4.865, 16.706], [2.666, 8.994, 24.302], [-0.06, 0.705, 15.775], [0.603, 5.262, 18.211], [9.774, 9.35, 18.381], [-0.016, 8.495, 16.719], [4.411, 6.588, 22.297], [4.518, 5.756, 14.636], [6.152, 7.824, 19.834], [4.409, 2.591, 23.874], [9.662, 6.552, 24.258], [0.913, 9.313, 22.488], [2.663, 3.739, 24.311], [9.455, 2.575, 20.294], [6.16, 1.298, 24.244], [2.705, 0.684, 20.454], [2.663, 10.428, 22.768], [0.905, 1.343, 22.289], [6.165, 10.429, 22.772], [4.409, 1.338, 22.288], [7.868, 5.032, 18.682], [9.664, 10.433, 22.774], [9.664, 8.996, 24.306], [9.503, 5.386, 20.651], [4.414, 9.311, 22.482], [7.913, 1.342, 22.292], [4.414, 7.845, 23.878], [0.807, 1.364, 20.207], [7.958, 1.292, 20.231], [0.91, 2.591, 23.878], [2.475, 4.551, 18.818], [6.158, 3.739, 24.301], [9.72, 4.111, 19.028], [7.886, 6.48, 20.166], [2.966, 2.903, 15.542], [7.916, 7.845, 23.879], [8.656, 7.929, 19.101], [6.161, 5.179, 22.777], [2.662, 5.18, 22.784], [4.42, 6.801, 20.283], [2.98, 0.865, 14.868], [0.914, 7.847, 23.883], [9.661, 1.3, 24.249], [2.812, 4.77, 16.683], [1.241, 3.207, 19.6], [4.971, 0.266, 18.341], [9.663, 5.182, 22.785], [7.916, 6.591, 22.296], [4.145, 6.296, 16.492], [9.708, 0.037, 20.645], [6.184, 0.091, 20.603], [7.914, 4.065, 22.491], [7.917, 9.314, 22.486], [2.844, 5.47, 20.573], [2.663, 6.552, 24.255], [2.598, 9.59, 17.51], [2.659, 1.297, 24.239], [0.912, 4.066, 22.496], [6.166, 6.549, 24.249], [6.367, 9.447, 18.643], [2.439, 7.132, 17.917], [4.408, 4.062, 22.486], [7.911, 2.593, 23.878], [9.66, 3.742, 24.311], [4.56, 1.369, 19.902], [4.438, 5.747, 18.562], [0.909, 6.594, 22.301], [6.152, 4.356, 14.525], [5.373, 8.015, 16.781], [1.59, 9.777, 15.6], [2.372, 8.54, 18.586], [4.983, 2.627, 15.416], [2.478, 7.341, 15.32], [0.37, 5.63, 14.373], [7.213, 7.343, 15.099], [4.99, 0.862, 14.238], [2.571, 3.733, 13.906], [5.973, 2.585, 12.866], [0.255, 0.746, 18.319], [3.498, 8.507, 19.644], [2.605, 5.887, 13.57], [1.03, 8.747, 19.294], [7.396, 9.274, 16.746], [5.901, 9.387, 14.686], [6.481, 2.536, 19.579], [0.747, 6.471, 16.428], [5.868, 6.082, 12.442], [6.493, 8.502, 15.791], [7.622, 7.34, 12.952]]}, "notes_on_the_results": {"known_limit": "Where our DFT code holds a lanthanide's 4f shell in the core, it uses pslibrary's PAW files with an added f projector. That projector was set by agreement with VASP, so a repeat in VASP isn't wholly independent. "}, "run_times": ["melt and quench of 2 cells with the learned potential PET-MAD, 64 runs (166 atoms): 2,420 to 5,360 s each on 4 vCPUs (AMD EPYC, Intel Xeon).", "r²SCAN relaxation in our DFT code, 128 runs (166 atoms): 146 to 1,028 s each on 16 vCPUs (AMD EPYC, Intel Xeon).", "HSE06 single point in our DFT code, 4 runs (166 atoms): 544 to 955 s each on 16 vCPUs (AMD EPYC, Intel Xeon)."]}